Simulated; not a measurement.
{"formula": "ZnV2O6", "space_group": "C2/m", "property": "orbital make-up of the electronic states", "method": {"name": "r²SCAN, with Löwdin's projections of the states", "program": "our DFT code", "known_error": "In our tests on 61 crystals, our DFT code and VASP agreed within 0.05 eV on a centre and 1 point on a share nine times in ten, but another choice of orbitals often changes a share by 10 to 60% of itself, and typically moves a centre by 0.1 eV, or by 0.3 for an early metal's d and 0.7 for a metal's p."}, "notes": ["Our DFT code projects the states on free atoms' orbitals, made orthogonal by Löwdin's method, and our own script averages over energy, so counts and shares are approximate.", "A shell's centre is the mean energy of the middle 80% of its filled states, over all its element's atoms, and its marks are the means around their 10% and 90% points. Its count includes its share of the bonds, so a formally empty shell has one too.", "What a shell has below the lowest energy that is counted, as in the 2s bands of N, O and F, is left out, so its count can be short.", "In our tests against measurement (in arXiv:1505.05245 and arXiv:2007.11150), r²SCAN put the d states of Zn and Cd 1.6 to 3.2 eV too high.", "Energies are from the valence-band top, and states are counted down to −12 eV, or −17 for Zn 3d. A shell may have gaps between its marks, so its centre is a mean and needn't be a level. Weight in a distant band can pull a mark far out, and the centre too.", "The shares of the highest filled and the lowest empty state are means over any states that are degenerate with them. Those within 0.3 eV can differ, since a flatter band nearby can outweigh that state.", "The rest of the states lies in shells that aren't named, such as most elements' outer s, or in no orbital, as between the atoms. Most metals' empty p shells aren't projected on, so their neighbours' counts and shares take in part of that weight.", "The remaining notes are on the crystal's structure and ground state.", "A measured crystal that otherwise matches it is reported with a distortion to a lower symmetry, which the calculated one lacks.", "In our tests on thirteen oxides of pentavalent V, the gap in r²SCAN was from 13% narrower than the measured one to 30% wider, and more often wider."], "structure": {"cell": {"a": 9.264, "b": 3.478, "c": 6.633, "beta": 110.33}, "sites": [["Zn", "2a", 0, 0, 0], ["V", "4i", 0.1959, 0, 0.6607], ["O", "4i", 0.0379, 0, 0.7276], ["O", "4i", 0.3058, 0, 0.4324], ["O", "4i", 0.3458, 0, 0.8887]], "relaxed_in": "r²SCAN", "starting_structure": "a calculated one from the Alexandria database"}, "values": {"filled_shells": {"Zn 3d": {"electrons_per_atom": 9.9, "centre_eV": -4.45, "lower_mark_eV": -5.3, "upper_mark_eV": -2.3}, "V 3d": {"electrons_per_atom": 2.9, "centre_eV": -3.48, "lower_mark_eV": -5.2, "upper_mark_eV": -1.6}, "O 2p": {"electrons_per_atom": 4.8, "centre_eV": -2.62, "lower_mark_eV": -5.1, "upper_mark_eV": -0.7}}, "shares_within_0.3_eV_of_the_valence_band_top_percent": {"O 2p": 87, "Zn 3d": 10, "V 3d": 2, "the rest": 1}, "shares_within_0.3_eV_of_the_conduction_band_bottom_percent": {"V 3d": 77, "O 2p": 16, "the rest": 6}, "shares_of_the_highest_filled_state_percent": {"O 2p": 89, "Zn 3d": 9, "V 3d": 1, "the rest": 1}, "shares_of_the_lowest_empty_state_percent": {"V 3d": 80, "O 2p": 13, "the rest": 7}}, "ground_state": {"method": "r²SCAN", "program": "our DFT code", "energy_above_hull_meV_per_atom": 4, "magnetic_order": "none"}, "run_times": {"this_property": ["Our DFT code, r²SCAN single point with density of states (9 atoms, 256 k-points, 2,601-point k-mesh for the density of states): 13 s on 16 vCPUs (AMD EPYC)."]}}